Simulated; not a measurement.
{"fragment": "CH3C(C)NH2", "formula": "C3H5N", "face": "Co(0001)", "about": "Part of a network of reactions for the thermal atomic layer deposition of Co on itself. The slab was cut from the crystal at rev-vdW-DF2's lattice (a = 2.478, c = 4.003 Å), and is 6.0 Å thick, with its lowest 50% of atoms held. It's a magnet in rev-vdW-DF2, with up to 1.7 μB on an atom, and the learned potentials that proposed its structures take no spin. In rev-vdW-DF2's tests of this slab with Cl, CO and an adatom, a finer k-mesh than the energies' moved an energy of adsorption by up to 0.02 eV (1.2%), a wider cell (where the site was the same) by 0.01 eV (0.7%), and more held layers by 0.02 eV (0.9%), where the percentages are of those energies' mean size. r²SCAN+rVV10 makes the clean slab a stronger magnet than rev-vdW-DF2 does (1.80 μB an atom against 1.67), and can stand apart on it: counted from CH₄ and H₂, it puts a C atom 0.67 eV higher, against at most 0.13 on the pure metals without spin.", "method": "Plane-wave PAW DFT. rev-vdW-DF2 made the structures and vibrations, from starts that learned potentials proposed, and r²SCAN+rVV10, optB88-vdW and RPBE are single points on those structures. optB88-vdW is close kin to rev-vdW-DF2, so their agreement shows little, and RPBE has no dispersion, so it binds large fragments too weakly. A star marks what is adsorbed. Each fragment is alone in its cell on a clean face, where a film that grows is crowded and rough. Energies are electronic, with no zero-point energy unless they say so. The slab is Co64, with its lowest 32 atoms held, in a cell of 0.85 nm² by 22.5 Å, with a dipole correction. Its k-mesh is 2×2 shifted for structures and 3×3 shifted for energies, which are extrapolated from a Gaussian smearing of 0.2 eV. Each energy had a search for lower electronic states. rev-vdW-DF2's also tested for a magnet, and the other methods have spin only where it found one. Free molecules and solids were relaxed in rev-vdW-DF2 too, in cells and meshes of their own, and each method has one cutoff for them and the slab. Atoms count as bonded within 1.22 times the sum of their covalent radii plus 0.1 Å, and hollows of different stacking aren't told apart. Wavenumbers are with the slab held still, so by the reduced mass the stretch of a bond to one of its atoms is too low, by up to about half where that atom is much the lighter.", "search": "The learned potential PET-MAD relaxed 112 starts, which were made by docking it at random sites. It then tried 64 changes to the lowest. Another learned potential relaxed 144 more starts. DFT relaxed 2 of the proposed structures.", "known_errors": ["Against 9 binding energies of H, O and small molecules on Ru, Rh and Ir, derived from measurements, the mean absolute error was 0.33 eV (29% of the mean size) in rev-vdW-DF2, 0.49 (43%) in r²SCAN+rVV10, 0.33 (29%) in optB88-vdW and 0.29 (25%) in RPBE. In rev-vdW-DF2, all of them were too strong. RPBE's error is mostly that of NH₃ and two alkanes, which it binds too weakly or not at all. In rev-vdW-DF2, 7 differences between them of over 0.2 eV (0.61 on average) were 25% off, and 100% had the right sign. So rev-vdW-DF2 missed our pass mark (0.2 eV and 25%, with differences under 50% off and 85% right in sign). Trends between faces are barely tested. No measured case had a halogen, a precursor or a large ligand, or was on Mo or a compound.", "A random 75 early fragments were searched again, about three times as hard and from another seed. In rev-vdW-DF2 that found a state over 0.1 eV lower (3% of a mean formation energy) in 6 of them, by at most 0.8 eV. The larger ones among them had had about 50 to 65 starts on PET-MAD, where later ones have 112."], "first_starts_that_became_something_else_on_PET-MAD": {"cyclo[C(CH3)CNH2]*": 1}, "formation_energy_eV": {"reaction": "3 CH4(g) + NH3(g) → CH3C(C)NH2* + 5 H2(g)", "rev-vdW-DF2": 2.52, "r²SCAN+rVV10": 3.2, "optB88-vdW": 2.57, "RPBE": 4.14, "range": "1.62 eV, 52% of their mean size (0.68 eV without RPBE)", "signs": "agree"}, "in_rev-vdW-DF2": {"bonded": "C to 3 Co; C to 1 Co; N to 1 Co", "bonds_to_the_slab_Å": {"C1–Co(s)": [1.87, 1.87, 1.92], "C2–Co(s)": [2.09], "N7–Co(s)": [2.08]}, "own_bonds_Å": {"C1–C2": 1.41, "C2–C3": 1.5, "C3–H4": 1.1, "C3–H5": 1.11, "C3–H6": 1.1, "C2–N7": 1.48, "N7–H8": 1.03, "N7–H9": 1.03}, "bader_charge_e": -0.53, "bader_charges_e": {"C1": -0.53, "C2": 0.18, "C3": 0.03, "H4": 0.01, "H5": 0.0, "H6": 0.03, "N7": -1.0, "H8": 0.38, "H9": 0.37}, "work_function_eV": {"clean": 5.21, "with_it": 4.11}, "d_band_centre_of_the_bonded_atoms_when_clean_eV": -1.39, "moment_of_the_cell_μB": {"clean": 106.89, "with_it": 104.68}, "largest_move_of_a_slab_atom_Å": 0.13, "wavenumbers_cm-1": "118 123 185 227 277 299 358 467 501 544 583 807 944 965 1005 1092 1144 1350 1362 1422 1430 1552 2904 2969 3024 3302 3395", "poses_and_their_eV_above_it_on_the_structures_mesh": [["C to 3 Co; C to 1 Co; N to 1 Co", 0.0], ["C to 3 Co; C to 1 Co; N to 1 Co", 0.07]], "structure_Å": "C1 0.00 0.00 1.19; C2 0.36 1.09 2.02; C3 -0.47 1.65 3.14; H4 -0.33 2.73 3.23; H5 -0.20 1.17 4.10; H6 -1.54 1.46 2.95; N7 1.81 1.31 2.13; H8 2.29 0.52 2.58; H9 2.02 2.17 2.65; Co(s) -1.34 -0.72 0.10; Co(s) 1.19 -0.78 -0.01; Co(s) -0.09 1.51 0.02; Co(s) 2.40 1.44 0.13"}, "run_times": ["a search for a fragment's poses with the learned potential PET-MAD (73 atoms): 440 s on 16 vCPUs (Intel Xeon).", "relaxations with a learned potential, and not DFT (73 atoms): 22 s on one shared H100.", "rev-vdW-DF2 relaxation of a slab, 3 runs (64 to 73 atoms): 82 to 477 s each on 16 vCPUs (Intel Xeon).", "rev-vdW-DF2 single point on a slab, with a search for lower electronic states, 3 runs (64 to 73 atoms): 138 to 294 s each on 16 vCPUs (AMD EPYC, Intel Xeon).", "r²SCAN+rVV10 single point on a slab, with a search for lower electronic states, 2 runs (64 to 73 atoms): 241 to 339 s each on 16 vCPUs (AMD EPYC).", "optB88-vdW single point on a slab, with a search for lower electronic states, 2 runs (64 to 73 atoms): 159 to 277 s each on 16 vCPUs (AMD EPYC, Intel Xeon).", "RPBE single point on a slab, with a search for lower electronic states, 2 runs (64 to 73 atoms): 124 to 189 s each on 16 vCPUs (AMD EPYC).", "rev-vdW-DF2 force constants of an adsorbate by finite differences in the DFT code, 2 runs (73 atoms): 340 to 853 s each on 16 vCPUs (AMD EPYC)."]}